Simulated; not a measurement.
{"formula": "CsAgOsBr6", "space_group": "P312", "property": "band gap", "method": {"name": "HSE06, without phonons or spin–orbit coupling", "program": "dft", "known_error": "In our one test on a magnet of a 4d or 5d metal HSE06's gap was about 2 eV wider than the measured one, and in 44 magnetic insulators of 3d metals it missed by 0.7 eV on average."}, "notes": ["Whether the gap is direct is judged in the zone of the magnetic cell, which is twice as large as the crystal's primitive cell and folds its bands.", "HSE06 with spin–orbit coupling isn't set up here for magnets.", "Spin–orbit coupling, which is left out, may change this gap.", "The remaining notes are on the crystal's structure and ground state.", "The ground state's two gaps alone don't show whether spin–orbit coupling has inverted the bands.", "The magnetic orders were compared without spin–orbit coupling, which is strong on Os, and can change which is lowest.", "r²SCAN+rVV10 can choose the wrong magnetic order, or give one to a crystal that really has none."], "caution": "The crystal's structure or ground state is in some doubt; see the notes after the results.", "structure": {"cell": {"a": 6.973, "c": 7.836}, "sites": [["Cs", "1a", 0, 0, 0], ["Ag", "1d", "1/3", "2/3", 0.5], ["Os", "1f", "2/3", "1/3", 0.5], ["Br", "6l", 0.3839, 0.0364, 0.6852]], "relaxed_in": "r²SCAN+rVV10", "starting_structure": "a calculated one from the Alexandria database"}, "values": {"band_gap_eV": 1.27, "gap_type": "indirect, but nearly direct", "least_direct_gap_eV": 1.3, "band_gap_with_spin_orbit_eV": null}, "ground_state": {"method": "r²SCAN+rVV10", "program": "dft", "energy_above_hull_meV_per_atom": 97, "band_gap_eV": 0.26, "band_gap_with_spin_orbit_eV": 0.14, "magnetic_order": "antiferromagnetic", "kind_of_order_is_decided_in_this_method": false}, "notes_on_the_results": {"notes": ["The remaining notes are on the crystal's structure and ground state.", "The magnetic order is undecided, since the lowest states are too close to rank with confidence.", "The gap depends on the order: in r²SCAN+rVV10 and on the same k-points, another state, with a net moment of 2.0 μB per formula unit, has a gap that is 0.05 eV narrower."]}, "run_times": {"this_property": ["HSE06 single point with band energies (18 atoms, 12 k-points, bands at 3 k-points, spin-polarised): 2.4 min on 16 vCPUs (Intel Xeon)."]}}